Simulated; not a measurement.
{"formula": "K6O2S", "space_group": "C2/m", "property": "spin–orbit splittings at the band edges", "method": {"name": "r²SCAN with spin–orbit coupling", "program": "dft", "known_error": "In our tests on 11 semiconductors with no atom heavier than tellurium, r²SCAN's split-off energies were typically 5% under the measured ones (in Carrier and Wei, arXiv:cond-mat/0403409), while its gaps are usually too narrow, and its spin splittings have had only one test against measurement (Sakano et al., arXiv:1205.3005)."}, "notes": ["The bands, and so the gap, were made self-consistent with spin–orbit coupling, with no atom moved.", "The crystal has an inversion, which with time reversal keeps every level twofold, so no band's spins are split.", "Coordinates of k are in the reciprocal axes of the conventional cell."], "caution": "The crystal's structure or ground state is in some doubt; see the notes after the results.", "structure": {"cell": {"a": 13.342, "b": 5.09, "c": 9.389, "beta": 119.94}, "sites": [["K", "4i", 0.0153, 0, 0.676], ["K", "4i", 0.2608, 0, 0.3954], ["K", "4i", 0.3418, 0, 0.8956], ["O", "4i", 0.1773, 0, 0.6031], ["S", "2a", 0, 0, 0]], "relaxed_in": "r²SCAN+rVV10", "starting_structure": "a calculated one from the Alexandria database"}, "values": {"r²SCAN_gap_without_the_coupling_eV": 1.01, "r²SCAN_gap_with_the_coupling_eV": 1.01, "valence_top_at": "zone-boundary point k = (1, 0, 0)", "conduction_bottom_at": "Γ", "valence_spin_splitting_meV": 0, "valence_spin_splitting_coefficient_α_eV_Å": 0, "conduction_spin_splitting_meV": 0, "conduction_spin_splitting_coefficient_α_eV_Å": 0}, "ground_state": {"method": "r²SCAN+rVV10", "program": "dft", "energy_above_hull_meV_per_atom": 77, "magnetic_order": "none"}, "notes_on_the_results": {"notes": ["Without the coupling, neither edge is a threefold level that lies clear of the other bands, so no split-off energy is given.", "The remaining notes are on the crystal's structure and ground state.", "At its size, the gap in r²SCAN+rVV10 is typically 20 to 40% too narrow, by our tests, and can be under half the real one."]}, "run_times": {"this_property": ["r²SCAN single point, 2 runs (9 atoms): 11 s (36 k-points) and 19 s (160 k-points) on 4 vCPUs (Intel Xeon).", "r²SCAN single point with band energies, 2 runs (9 atoms, 36 k-points): 8 s (bands at 11 k-points) and 18 s (bands at 77 k-points) on 4 vCPUs (Intel Xeon).", "r²SCAN+SOC single point with band energies (9 atoms, 36 k-points, with a search for the band edges over many further k-points): 14 s on 16 vCPUs (Intel Xeon).", "Together these used 7.5 vCPU-minutes."]}}